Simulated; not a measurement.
{"formula": "K3Sc3SnSe8", "space_group": "R-3m", "property": "relaxed structure and formation energy", "method": {"name": "r²SCAN+rVV10", "program": "dft"}, "notes": ["A learned potential took the relaxation's first steps, and DFT finished it. No distortion of lower symmetry was looked for, except any that an order of spins or orbitals brings, so the crystal may be unstable against one.", "The values with spin–orbit coupling rest on a further run, with no atom moved. All the others leave it out.", "The hull is built from a list of measured and predicted phases of these elements, in the same method. Most of those were relaxed by a learned potential and then loosely by DFT, which in a few left the potential's cell as it was.", "In our tests the cohesive energies of 22 transition metals missed by 0.4 eV per atom on average, and a compound carries its elements' errors in proportion.", "A label such as Se1 counts that element's sites, in the structure's order.", "Our list of phases has no other structure of this formula, so none was compared.", "Its two gaps alone don't show whether spin–orbit coupling has inverted the bands.", "With spin–orbit coupling a gap in r²SCAN+rVV10 is usually too narrow, unless the bands are inverted, so it needn't be nearer the real one than the gap without."], "caution": "Some of these results are doubtful; see the notes after them.", "values": {"formation_energy_eV_per_atom": -1.592, "energy_above_hull_meV_per_atom": 10, "cohesive_energy_eV_per_atom": 4.29, "band_gap_eV": 0.19, "gap_is_direct": true, "least_direct_gap_eV": 0.19, "density_g_per_cm3": 4.07, "volume_Å3_per_atom": 27.3, "magnetic_order": "none", "formation_energy_with_spin_orbit_eV_per_atom": -1.59, "band_gap_with_spin_orbit_eV": 0.06, "least_direct_gap_with_spin_orbit_eV": 0.06, "dimensions_of_bonding": 3, "is_polar": false, "nearest_neighbours_Å": {"Sc–Se": 2.72, "Sn–Se": 2.73, "K–Se": 3.25}, "neighbours": {"K": "6 Se at 3.25 Å", "Sc": "6 Se at 2.72 Å [ScSe₆ octahedron]", "Sn": "6 Se at 2.73 Å [SnSe₆ octahedron]", "Se1": "3 Sc at 2.72 Å and 3 K at 3.25 Å", "Se2": "2 Sc at 2.72 Å, 1 Sn at 2.73 Å and 2 K at 3.25 Å"}, "shortest_distances_of_other_pairs_Å": {"K–K": 3.93, "Sc–Sc": 3.93, "Sc–Sn": 3.93}, "lowest_mixture_of_other_formulas": [{"formula": "KScSe2", "space_group": "R-3m", "share_of_atoms": 0.8, "formation_energy_eV_per_atom": -1.891, "structure_is_by_analogy": true}, {"formula": "SnSe2", "space_group": "P-3m1", "share_of_atoms": 0.2, "formation_energy_eV_per_atom": -0.443, "structure_is_from": "the Materials Project"}], "energy_above_that_mixture_meV_per_atom": 10}, "structure": {"cell": {"a": 7.857, "c": 22.98}, "sites": [["K", "9d", 0.5, 0, 0.5], ["Sc", "9e", 0.5, 0, 0], ["Sn", "3a", 0, 0, 0], ["Se", "6c", 0, 0, 0.2681], ["Se", "18h", 0.1662, 0.8338, 0.6008]], "relaxed_in": "r²SCAN+rVV10", "before_relaxation": {"source": "a calculated one from the Alexandria database", "space_group": "R-3m", "cell": {"a": 7.931, "c": 23.395}, "sites": [["K", "9d", 0.5, 0, 0.5], ["Sc", "9e", 0.5, 0, 0], ["Sn", "3a", 0, 0, 0], ["Se", "6c", 0, 0, 0.2687], ["Se", "18h", 0.165, 0.835, 0.6015]]}}, "notes_on_the_results": {"notes": ["With a gap as narrow as this crystal's, r²SCAN+rVV10 can put the wrong valley lowest, as it does in Ge.", "Through its 6 Se, Sc shares edges with 4 Sc and 2 Sn. Through its 6 Se, Sn shares edges with 6 Sc. That count leaves out K.", "The formation energy is relative to bcc K, hcp Sc (ferromagnetic in r²SCAN+rVV10, unlike the real metal; the moments lower that metal by about 40 meV per Sc atom), grey Sn and trigonal Se.", "The relaxed crystal is itself among the listed phases, one from Alexandria.", "No moments survive from a start with parallel spins.", "The band gap is direct, at Γ.", "In r²SCAN+rVV10, a gap as narrow as this crystal's is often half the real one, or less."], "on_the_method": {"known_error": "On compounds with a large volume per atom in our tests, it missed measured formation enthalpies by 0.06 eV per atom and volumes by 1.7% on average. Its competing phases and elements may have used any of our builds. Put on one zero, their energies agreed within 0.13 meV per atom in nine of ten, but about one magnetic run in fifty ended in another state."}}, "run_times": {"relaxation_and_ground_state": ["The learned potential PET-MAD, first guess at the structure, which DFT may not use (15 atoms): 17 s on 4 vCPUs (AMD EPYC).", "r²SCAN+rVV10 single point, 6 runs (15 atoms): from 11 s (50 k-points, light settings) to 22 s (128 k-points) on 4 vCPUs (Intel Xeon), summing to 1.8 min.", "r²SCAN+rVV10 relaxation (15 atoms, 4×4×4 k-mesh, 5 steps): 12 s on 16 vCPUs (Intel Xeon).", "r²SCAN+rVV10 single point with band energies (15 atoms, 4×4×4 k-mesh, bands at 50 k-points): 18 s on 16 vCPUs (Intel Xeon).", "r²SCAN+rVV10 single point with band energies (15 atoms, 4×4×4 k-mesh, bands at 3 k-points): 18 s on 4 vCPUs (Intel Xeon).", "r²SCAN+rVV10+SOC single point with band energies, 2 runs (15 atoms, 50 k-points): 24 s (with a search for the band edges over many further k-points) and 30 s (bands at 9 k-points) on 16 vCPUs (Intel Xeon).", "Together these used 32 vCPU-minutes."]}}